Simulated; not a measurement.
{"formula": "NiAsO3", "space_group": "P1", "property": "orbital make-up of the electronic states", "method": {"name": "r²SCAN+U (U = 2.4 eV on Ni), with Löwdin's projections of the states", "program": "our DFT code", "known_error": "In our tests on eleven compounds of Cr to Ni, VASP's U, which acts on other orbitals than our DFT code's, gave the d states 1 to 9 points more of the valence edge, in one made the lowest empty state another band's, and moved the d states' centre up by up to 0.4 eV and the anion's p down by up to 0.6 in the five where those were compared, while another choice of orbitals often changes a share by 10 to 60% of itself."}, "notes": ["Our DFT code projects the states on free atoms' orbitals, made orthogonal by Löwdin's method, and our own script averages over energy, so counts and shares are approximate.", "A shell's centre is the mean energy of the middle 80% of its filled states, over all its element's atoms, and its marks are the means around their 10% and 90% points. Its count includes its share of the bonds, so a formally empty shell has one too.", "What a shell has below the lowest energy that is counted, as in the 2s bands of N, O and F, is left out, so its count can be short.", "Energies are from the valence-band top, and states are counted down to −12 eV, or −17 for As 4s. A shell may have gaps between its marks, so its centre is a mean and needn't be a level. Weight in a distant band can pull a mark far out, and the centre too.", "The U lowers the filled states of the shell that it acts on and raises the empty ones, so these figures depend on its size.", "The shares of the highest filled and the lowest empty state are means over any states that are degenerate with them. Those within 0.3 eV can differ, since a flatter band nearby can outweigh that state.", "The rest of the states lies in shells that aren't named, such as most elements' outer s, or in no orbital, as between the atoms. Most metals' empty p shells aren't projected on, so their neighbours' counts and shares take in part of that weight.", "The remaining notes are on the crystal's structure and ground state.", "In our tests on oxides of divalent Mn or Ni, the gap in r²SCAN with a U was mostly too narrow, by up to 1.8 eV.", "r²SCAN+U can choose the wrong magnetic order, or give one to a crystal that really has none."], "values": {"filled_shells": {"Ni 3d": {"electrons_per_atom": 8.2, "centre_eV": -2.91, "lower_mark_eV": -5.4, "upper_mark_eV": -1.2}, "As 4s": {"electrons_per_atom": 0.9, "centre_eV": -8.12, "lower_mark_eV": -10.5, "upper_mark_eV": -1.2}, "As 4p": {"electrons_per_atom": 1.5, "centre_eV": -4.87, "lower_mark_eV": -7.2, "upper_mark_eV": -1.2}, "O 2p": {"electrons_per_atom": 5.0, "centre_eV": -3.53, "lower_mark_eV": -7.3, "upper_mark_eV": -1.0}}, "shares_within_0.3_eV_of_the_valence_band_top_percent": {"O 2p": 61, "Ni 3d": 15, "As 4p": 10, "As 4s": 9, "the rest": 4}, "shares_within_0.3_eV_of_the_conduction_band_bottom_percent": {"Ni 3d": 73, "O 2p": 8, "As 4p": 6, "As 4s": 4, "the rest": 8}, "shares_of_the_highest_filled_state_percent": {"O 2p": 58, "Ni 3d": 16, "As 4p": 12, "As 4s": 11, "the rest": 3}, "shares_of_the_lowest_empty_state_percent": {"Ni 3d": 64, "O 2p": 9, "As 4p": 8, "As 4s": 7, "the rest": 12}}, "structure": {"cell": {"a": 4.609, "b": 5.269, "c": 5.251, "alpha": 100.73, "beta": 96.08, "gamma": 103.76}, "sites": [["Ni", "1a", 0, 0, 0], ["Ni", "1a", 0.0898, 0.3214, 0.5608], ["As", "1a", 0.4008, 0.868, 0.562], ["As", "1a", 0.6367, 0.4897, 0.1022], ["O", "1a", 0.1748, 0.7313, 0.7636], ["O", "1a", 0.2086, 1.0015, 0.3584], ["O", "1a", 0.3166, 0.2761, 0.8984], ["O", "1a", 0.446, 0.562, 0.3995], ["O", "1a", 0.7516, 0.0569, 0.6884], ["O", "1a", 0.8124, 0.2702, 0.2226]], "relaxed_in": "r²SCAN+U (U = 2.4 eV on Ni)", "starting_structure": "a calculated one from the Open Quantum Materials Database"}, "ground_state": {"method": "r²SCAN+U", "program": "our DFT code", "energy_above_hull_meV_per_atom": 55, "magnetic_order": "antiferromagnetic"}, "run_times": {"this_property": ["Our DFT code, r²SCAN+U single point with density of states (20 atoms, 75 k-points, 847-point k-mesh for the density of states, spin-polarised): 4.7 min on 16 vCPUs (AMD EPYC)."]}}